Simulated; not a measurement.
{"series": "Ge on Zn in MgZnO₂", "what_changes": "the dopant's concentration, and with it the shape of its ordered array", "about": "These values are gathered from the members' own records, and the series may have further members that aren't given here. A pair of members is compared in the methods that have both. The methods disagree on it if two put it in opposite orders, each by more than any stated margin, and it's otherwise too close to tell if one is within that margin. Signs are counted likewise. A percentage is null where the mean size is within the margin. Agreement between methods doesn't show that they're right.", "quantities": [{"quantity": "free electrons for each dopant, with holes negative", "methods_and_checks": ["Plane-wave PAW calculations in VASP 6.6.1 (our patched build) of ordered supercells with the undoped lattice, on r²SCAN's structures (with rVV10 in a layered host), with no spin–orbit coupling. Our own script unfolds their bands onto the host's."], "members": [{"member": "3.12% of the Zn sites (6.6×10²⁰ cm⁻³)", "note": "Another site or form lies close, and the other methods might prefer it. In r²SCAN and LAK a band edge isn't well defined. In TASK other states lie between the host's edges, so the cell's own gap is narrower.", "r²SCAN": 0.0, "TASK": 0.0, "LAK": 0.0}, {"member": "6.25% of the Zn sites (1.3×10²¹ cm⁻³)", "note": "Another site or form lies close, and the other methods might prefer it. In HSE06, r²SCAN, TASK and LAK a band edge isn't well defined.", "HSE06": 0.0, "r²SCAN": 0.0, "TASK": 0.0, "LAK": 0.0}, {"member": "12.5% of the Zn sites (2.6×10²¹ cm⁻³)", "note": "Here the host is distorted throughout the cell, which changes its bands too. Another site or form lies close, and the other methods might prefer it. In HSE06, r²SCAN, TASK and LAK a band edge isn't well defined.", "HSE06": 0.0, "r²SCAN": 0.0, "TASK": 0.0, "LAK": 0.0}], "agreement": {"margin": 0.15, "all methods": {"on_each_member's_sign": {"agree": 0, "disagree": 0, "too_close_to_tell": 3}, "on_each_pair's_order": {"agree": 0, "disagree": 0, "too_close_to_tell": 3}}, "TASK against r²SCAN": {"on_each_member's_sign": {"agree": 0, "disagree": 0, "too_close_to_tell": 3}, "on_each_pair's_order": {"agree": 0, "disagree": 0, "too_close_to_tell": 3}, "mean_difference": 0.0, "mean_absolute_difference_as_percent_of_the_mean_size": null, "mean_absolute_difference_in_changes_between_members_as_percent_of_their_mean_size": null}, "LAK against r²SCAN": {"on_each_member's_sign": {"agree": 0, "disagree": 0, "too_close_to_tell": 3}, "on_each_pair's_order": {"agree": 0, "disagree": 0, "too_close_to_tell": 3}, "mean_difference": 0.0, "mean_absolute_difference_as_percent_of_the_mean_size": null, "mean_absolute_difference_in_changes_between_members_as_percent_of_their_mean_size": null}, "HSE06 against r²SCAN": {"on_each_member's_sign": {"agree": 0, "disagree": 0, "too_close_to_tell": 2}, "on_each_pair's_order": {"agree": 0, "disagree": 0, "too_close_to_tell": 1}, "mean_difference": 0.0, "mean_absolute_difference_as_percent_of_the_mean_size": null, "mean_absolute_difference_in_changes_between_members_as_percent_of_their_mean_size": null}}}, {"quantity": "the gap between the cell's own filled and empty bands, at the undoped lattice, in eV", "methods_and_checks": ["Plane-wave PAW calculations in VASP 6.6.1 (our patched build) of ordered supercells with the undoped lattice, on r²SCAN's structures (with rVV10 in a layered host), with no spin–orbit coupling. Our own script unfolds their bands onto the host's. It's over the k-points that were run, and counts the dopant's own bands. It's negative where they overlap, and isn't given where the carriers are clearly free or a band is partly filled."], "members": [{"member": "3.12% of the Zn sites (6.6×10²⁰ cm⁻³)", "note": "Another site or form lies close, and the other methods might prefer it. In r²SCAN and LAK a band edge isn't well defined. In TASK other states lie between the host's edges, so the cell's own gap is narrower.", "r²SCAN": 1.292, "TASK": 2.164, "LAK": 1.401}, {"member": "6.25% of the Zn sites (1.3×10²¹ cm⁻³)", "note": "Another site or form lies close, and the other methods might prefer it. In HSE06, r²SCAN, TASK and LAK a band edge isn't well defined.", "HSE06": 2.288, "r²SCAN": 1.562, "TASK": 2.424, "LAK": 1.671}, {"member": "12.5% of the Zn sites (2.6×10²¹ cm⁻³)", "note": "Here the host is distorted throughout the cell, which changes its bands too. Another site or form lies close, and the other methods might prefer it. In HSE06, r²SCAN, TASK and LAK a band edge isn't well defined.", "HSE06": 2.821, "r²SCAN": 2.041, "TASK": 2.937, "LAK": 2.16}], "agreement": {"margin": 0.01, "all methods": {"on_each_member's_sign": {"agree": 3, "disagree": 0}, "on_each_pair's_order": {"agree": 3, "disagree": 0}}, "TASK against r²SCAN": {"on_each_member's_sign": {"agree": 3, "disagree": 0}, "on_each_pair's_order": {"agree": 3, "disagree": 0}, "mean_difference": 0.877, "mean_absolute_difference_as_percent_of_the_mean_size": 53.7, "mean_absolute_difference_in_changes_between_members_as_percent_of_their_mean_size": 4.5}, "LAK against r²SCAN": {"on_each_member's_sign": {"agree": 3, "disagree": 0}, "on_each_pair's_order": {"agree": 3, "disagree": 0}, "mean_difference": 0.112, "mean_absolute_difference_as_percent_of_the_mean_size": 6.9, "mean_absolute_difference_in_changes_between_members_as_percent_of_their_mean_size": 1.3}, "HSE06 against r²SCAN": {"on_each_member's_sign": {"agree": 2, "disagree": 0}, "on_each_pair's_order": {"agree": 1, "disagree": 0}, "mean_difference": 0.753, "mean_absolute_difference_as_percent_of_the_mean_size": 41.8, "mean_absolute_difference_in_changes_between_members_as_percent_of_their_mean_size": 11.3}}}, {"quantity": "the lattice's mean linear strain over the dopants' density, in Å³", "methods_and_checks": ["r²SCAN in VASP 6.6.1 (our patched build): the stress of an ordered supercell, relaxed at the undoped lattice, over the host's stiffness. Against measured lattices, for 17 dopants in Si, Ge, diamond, GaAs, GaSb and two oxides, the median error in the strain over the dopants' density was 0.25 Å³, or 9%, with every sign right, which passed our check. In those oxides, Nb's in SrTiO₃ was 1% too large, and Sn's in In₂O₃ 37% too small. It has no layered host."], "members": [{"member": "3.12% of the Zn sites (6.6×10²⁰ cm⁻³)", "note": "Another site or form lies close, and the other methods might prefer it. In r²SCAN and LAK a band edge isn't well defined. In TASK other states lie between the host's edges, so the cell's own gap is narrower.", "r²SCAN": 1.95}, {"member": "6.25% of the Zn sites (1.3×10²¹ cm⁻³)", "note": "Another site or form lies close, and the other methods might prefer it. In HSE06, r²SCAN, TASK and LAK a band edge isn't well defined.", "r²SCAN": 1.68}, {"member": "12.5% of the Zn sites (2.6×10²¹ cm⁻³)", "note": "Here the host is distorted throughout the cell, which changes its bands too. Another site or form lies close, and the other methods might prefer it. In HSE06, r²SCAN, TASK and LAK a band edge isn't well defined.", "r²SCAN": 1.64}]}]}